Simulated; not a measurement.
{"formula": "Sr(IO3)2·H2O", "space_group": "C2/c", "property": "phonon spectrum", "method": {"name": "harmonic phonons by finite displacements in r²SCAN", "program": "Our DFT code for the forces and phonopy 4.13 for the interpolation, with our own scripts for the force constants and sums", "known_error": "In our tests of r²SCAN, 11 of 136 crystals with a measured structure had an imaginary mode, and in 7 crystals whose lowest mode was at 20i to 73i cm⁻¹, VASP's lay within 9 cm⁻¹ of it."}, "notes": ["The force constants are from frozen waves at 6 distinct wavevectors, on a superlattice that is at least 15 Å across.", "The LO–TO splitting is from Born charges and ε∞ found by perturbation theory in our DFT code with r²SCAN.", "The optical frequencies at Γ are without the shift of the longitudinal modes.", "The zone's boundary is listed only where a wave doubles the cell.", "The dispersion's lines are in the reciprocal axes of the conventional cell, and run from Γ up to the wave that doubles the primitive cell. A point with * is interpolated, which is least sure for the lowest branches, and can make a real mode imaginary. At ζ = 0 the longitudinal modes have their shift for that direction. A mode with * that lies below the lowest calculated one may be the interpolation's own error.", "A negative frequency is an imaginary one.", "Wavevectors q are in the reciprocal axes of the conventional cell.", "The values leave out spin–orbit coupling.", "The remaining notes are on the crystal's structure and ground state.", "The gap in r²SCAN is typically 20 to 30% too narrow, by our tests."], "caution": "Some of these results are doubtful; see the notes after them.", "structure": {"cell": {"a": 13.26, "b": 7.738, "c": 8.906, "beta": 133.09}, "sites": [["Sr", "4e", 0, 0.1589, 0.25], ["H", "8f", 0.0269, 0.2384, 0.8618], ["I", "8f", 0.1889, 0.4674, 0.704], ["O", "4e", 0, 0.8338, 0.25], ["O", "8f", 0.0816, 0.3372, 0.0926], ["O", "8f", 0.1437, 0.0667, 0.621], ["O", "8f", 0.183, 0.4132, 0.5001]], "relaxed_in": "r²SCAN", "starting_structure": "a measured one from the Crystallography Open Database"}, "values": {"has_imaginary_modes": true, "most_imaginary_frequency_cm-1": -26, "most_imaginary_at": "q = (1/2, 1/2, 0)", "highest_frequency_cm-1": 3607, "optical_frequencies_at_gamma_cm-1": [-8, 52, 61, 69, 69, 74, 74, 89, 94, 101, 102, 115, 116, 120, 122, 131, 135, 143, 154, 163, 163, 164, 175, 185, 187, 202, 206, 213, 216, 253, 255, 280, 287, 314, 316, 326, 335, 341, 349, 355, 370, 384, 387, 387, 390, 528, 548, 643, 648, 693, 697, 717, 728, 729, 737, 745, 755, 790, 793, 815, 825, 828, 840, 1609, 1610, 3524, 3526, 3589, 3590], "highest_longitudinal_frequency_at_gamma_cm-1": 3607, "frequencies_at_zone_boundary_cm-1": {"q = (1/2, 1/2, 0)": [-26, 38, 45, 51, 62, 64, 75, 76, 83, 87, 88, 90, 100, 102, 105, 112, 114, 123, 134, 139, 143, 155, 157, 159, 167, 171, 183, 205, 205, 212, 226, 229, 243, 261, 279, 280, 323, 324, 330, 332, 350, 351, 358, 363, 379, 385, 390, 399, 536, 544, 648, 651, 696, 697, 719, 724, 730, 742, 750, 763, 792, 797, 826, 829, 835, 840, 1608, 1610, 3527, 3528, 3590, 3593], "q = (1, 0, 0)": [-17, -14, 44, 49, 60, 66, 71, 79, 81, 90, 98, 102, 105, 108, 111, 121, 125, 126, 130, 131, 135, 145, 149, 150, 158, 171, 187, 202, 207, 224, 229, 242, 246, 249, 279, 293, 314, 314, 328, 334, 350, 351, 355, 363, 376, 385, 387, 408, 538, 543, 649, 663, 693, 696, 714, 725, 736, 738, 754, 755, 792, 803, 811, 825, 833, 861, 1609, 1611, 3526, 3529, 3592, 3598], "q = (1, 0, 1/2)": [14, 14, 31, 31, 52, 52, 73, 73, 86, 86, 90, 90, 102, 102, 111, 111, 126, 126, 133, 133, 144, 144, 164, 164, 169, 169, 191, 191, 212, 212, 221, 221, 247, 247, 285, 285, 315, 315, 335, 335, 341, 341, 358, 358, 388, 388, 397, 397, 548, 548, 647, 647, 695, 695, 717, 717, 745, 745, 777, 777, 787, 787, 822, 822, 838, 838, 1610, 1610, 3525, 3525, 3591, 3591], "q = (1/2, 1/2, 1/2)": [29, 35, 46, 50, 55, 62, 69, 70, 82, 84, 90, 95, 102, 104, 105, 112, 113, 124, 137, 138, 145, 145, 150, 158, 164, 171, 187, 202, 211, 212, 215, 219, 243, 255, 279, 280, 316, 324, 336, 340, 344, 349, 361, 364, 383, 384, 389, 408, 533, 546, 646, 654, 694, 695, 721, 723, 732, 739, 771, 775, 782, 791, 821, 828, 839, 839, 1608, 1610, 3525, 3529, 3592, 3595], "q = (0, 0, 1/2)": [37, 37, 50, 50, 57, 57, 70, 70, 91, 91, 98, 98, 104, 104, 109, 109, 117, 117, 129, 129, 146, 146, 158, 158, 169, 169, 183, 183, 206, 206, 228, 228, 250, 250, 284, 284, 315, 315, 344, 344, 350, 350, 356, 356, 383, 383, 395, 395, 536, 536, 655, 655, 698, 698, 719, 719, 735, 735, 774, 774, 791, 791, 818, 818, 851, 851, 1609, 1609, 3527, 3527, 3597, 3597]}, "dispersion_cm-1": {"(ζ, 0, 0)": {"ζ = 0": [-8, 0, 0, 0, 52, 65, 69, 69, 74, 88, 94, 101, 102, 102, 115, 116, 120, 129, 131, 135, 143, 157, 163, 163, 175, 185, 187, 194, 204, 205, 213, 216, 254, 255, 280, 287, 314, 316, 335, 337, 349, 350, 355, 370, 384, 387, 387, 390, 538, 548, 648, 660, 693, 697, 717, 728, 736, 737, 755, 773, 790, 793, 815, 828, 840, 858, 1609, 1610, 3524, 3526, 3590, 3593], "ζ = 1/2*": [-15, 28, 36, 48, 51, 59, 70, 76, 80, 92, 96, 99, 99, 104, 106, 108, 115, 127, 135, 135, 137, 156, 156, 164, 167, 182, 188, 190, 207, 211, 220, 237, 250, 251, 280, 290, 313, 315, 337, 340, 345, 349, 359, 360, 378, 388, 389, 398, 540, 543, 647, 661, 696, 697, 718, 719, 736, 739, 753, 768, 791, 797, 821, 821, 836, 860, 1609, 1610, 3526, 3526, 3592, 3594], "ζ = 1": [-17, -14, 44, 49, 60, 66, 71, 79, 81, 90, 98, 102, 105, 108, 111, 121, 125, 126, 130, 131, 135, 145, 149, 150, 158, 171, 187, 202, 207, 224, 229, 242, 246, 249, 279, 293, 314, 314, 328, 334, 350, 351, 355, 363, 376, 385, 387, 408, 538, 543, 649, 663, 693, 696, 714, 725, 736, 738, 754, 755, 792, 803, 811, 825, 833, 861, 1609, 1611, 3526, 3529, 3592, 3598]}, "(0, ζ, 0)": {"ζ = 0": [-8, 0, 0, 0, 52, 61, 69, 69, 74, 74, 89, 94, 101, 108, 115, 116, 120, 122, 135, 142, 147, 154, 163, 163, 164, 175, 185, 187, 202, 213, 214, 216, 253, 255, 284, 287, 316, 326, 335, 341, 342, 349, 355, 372, 384, 387, 387, 402, 528, 548, 643, 648, 694, 697, 717, 728, 729, 745, 755, 763, 793, 793, 825, 826, 828, 840, 1609, 1612, 3524, 3536, 3589, 3590], "ζ = 1/2*": [-33, 33, 48, 55, 64, 66, 68, 75, 81, 86, 89, 91, 91, 107, 109, 115, 115, 133, 136, 137, 146, 146, 155, 156, 159, 166, 187, 203, 207, 218, 228, 232, 235, 256, 279, 280, 319, 323, 339, 339, 340, 353, 355, 367, 380, 384, 387, 405, 531, 546, 644, 656, 694, 695, 721, 723, 731, 745, 749, 756, 793, 798, 819, 830, 833, 844, 1608, 1610, 3525, 3532, 3590, 3593], "ζ = 7/12*": [-33, 34, 48, 61, 63, 64, 71, 76, 83, 85, 90, 90, 94, 108, 110, 115, 115, 133, 133, 137, 144, 148, 152, 154, 159, 165, 187, 207, 210, 216, 228, 235, 237, 254, 279, 281, 318, 324, 335, 338, 343, 352, 358, 365, 378, 384, 387, 406, 533, 545, 645, 658, 693, 695, 721, 722, 732, 742, 750, 756, 793, 799, 818, 831, 831, 848, 1608, 1610, 3525, 3531, 3591, 3594], "ζ = 1": [-17, -14, 44, 49, 60, 66, 71, 79, 81, 90, 98, 102, 105, 108, 111, 121, 125, 126, 130, 131, 135, 145, 149, 150, 158, 171, 187, 202, 207, 224, 229, 242, 246, 249, 279, 293, 314, 314, 328, 334, 350, 351, 355, 363, 376, 385, 387, 408, 538, 543, 649, 663, 693, 696, 714, 725, 736, 738, 754, 755, 792, 803, 811, 825, 833, 861, 1609, 1611, 3526, 3529, 3592, 3598]}, "(0, 0, ζ)": {"ζ = 0": [-8, 0, 0, 0, 52, 64, 69, 69, 74, 78, 89, 94, 101, 102, 115, 116, 120, 127, 131, 135, 143, 159, 163, 163, 175, 180, 185, 187, 205, 208, 213, 216, 254, 255, 280, 287, 314, 316, 335, 339, 344, 349, 355, 370, 384, 387, 390, 401, 528, 548, 648, 656, 693, 697, 717, 728, 729, 737, 755, 788, 790, 793, 815, 828, 840, 856, 1609, 1610, 3524, 3526, 3590, 3606], "ζ = 1/4*": [23, 27, 30, 52, 60, 63, 63, 71, 75, 81, 87, 97, 100, 104, 112, 113, 118, 123, 131, 135, 146, 155, 156, 165, 171, 173, 182, 187, 204, 206, 221, 225, 252, 252, 281, 287, 315, 315, 339, 341, 347, 348, 355, 366, 381, 388, 390, 400, 529, 544, 651, 656, 695, 698, 716, 725, 731, 737, 761, 785, 789, 793, 815, 825, 844, 855, 1609, 1609, 3526, 3526, 3592, 3602], "ζ = 1/2": [37, 37, 50, 50, 57, 57, 70, 70, 91, 91, 98, 98, 104, 104, 109, 109, 117, 117, 129, 129, 146, 146, 158, 158, 169, 169, 183, 183, 206, 206, 228, 228, 250, 250, 284, 284, 315, 315, 344, 344, 350, 350, 356, 356, 383, 383, 395, 395, 536, 536, 655, 655, 698, 698, 719, 719, 735, 735, 774, 774, 791, 791, 818, 818, 851, 851, 1609, 1609, 3527, 3527, 3597, 3597]}}, "density_of_states": {"bin_width_cm-1": 200, "percent_of_modes": [38, 27, 4, 16, 6, 0, 0, 0, 3, 0, 0, 0, 0, 0, 0, 0, 0, 6, 0], "percent_imaginary": 0.7}, "mean_frequency_cm-1": null, "zero_point_energy_meV_per_atom": null, "vibrational_entropy_J_per_K_mol_atoms": null, "isochoric_heat_capacity_J_per_K_mol_atoms": null}, "ground_state": {"method": "r²SCAN", "program": "our DFT code", "energy_above_hull_meV_per_atom": 5, "magnetic_order": "none"}, "notes_on_the_results": {"notes": ["There are imaginary modes at 3 of the 6 wavevectors that were calculated. The lowest calculated mode is 26i cm⁻¹ at q = (1/2, 1/2, 0). It has 70% of its kinetic energy on O, 17% on Sr and 12% on I. O moves furthest. So the crystal would distort at 0 K, unless zero-point motion prevents it. Heat can make such a structure stable, which harmonic phonons can't show.", "The sums over the modes don't count as values, since they need every mode to be real. With every imaginary mode, which is 0.7% of all, taken as a real one of the same size, the sums over the zone give a mean frequency of 553 cm⁻¹, a zero-point energy of 102.9 meV per atom, and at 298 K an entropy of 23.3 and a heat capacity of 17.7 J/(K·mol of atoms). The lowest gap in the spectrum runs from 261 to 279 cm⁻¹."]}, "run_times": {"this_property": ["Our DFT code, r²SCAN single point, 39 runs (24 atoms, 32 k-points): 17 to 28 s each on 4 vCPUs (AMD EPYC), summing to 15 min.", "Our DFT code, r²SCAN single point, 129 runs (48 atoms, 16 k-points): 12 to 23 s each on 16 vCPUs (AMD EPYC), summing to 37 min.", "Our DFT code, r²SCAN DFPT permittivity and Born charges with their ground state (24 atoms, 3×3×3 k-mesh, further k-points of its own for the field's response): 18 s on 16 vCPUs (AMD EPYC).", "phonopy, phonon spectrum and thermal properties from given force constants (24 atoms): 10 s on 4 vCPUs (AMD EPYC).", "phonopy, phonon density of states from given force constants (24 atoms): 5 s on 4 vCPUs (AMD EPYC).", "phonopy, phonon dispersion from given force constants (24 atoms): 2 s on 4 vCPUs (AMD EPYC).", "Together these used 11 vCPU-hours."]}}